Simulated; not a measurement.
{"formula": "LaNiNb2N4", "space_group": "Cmcm", "property": "orbital make-up of the electronic states", "method": {"name": "r²SCAN, with Löwdin's projections of the states", "program": "our DFT code", "known_error": "In our tests on 61 crystals, our DFT code and VASP agreed within 0.05 eV on a centre and 1 point on a share nine times in ten, but another choice of orbitals often changes a share by 10 to 60% of itself, and typically moves a centre by 0.1 eV, or by 0.3 for an early metal's d and 0.7 for a metal's p."}, "notes": ["Our DFT code projects the states on free atoms' orbitals, made orthogonal by Löwdin's method, and our own script averages over energy, so counts and shares are approximate.", "A shell's centre is the mean energy of the middle 80% of its filled states, over all its element's atoms, and its marks are the means around their 10% and 90% points. Its count includes its share of the bonds, so a formally empty shell has one too.", "What a shell has below the lowest energy that is counted, as in the 2s bands of N, O and F, is left out, so its count can be short.", "Energies are from the Fermi level, and states are counted down to −12 eV. A shell may have gaps between its marks, so its centre is a mean and needn't be a level. Weight in a distant band can pull a mark far out, and the centre too.", "Densities of states are of both spins, and are converged to about 5%, except beside narrow peaks and in dips. Those at the Fermi level are averaged over about 0.1 eV, so beside a steep edge they take in its tail.", "The rest of the states lies in shells that aren't named, such as most elements' outer s, or in no orbital, as between the atoms. Most metals' empty p shells aren't projected on, so their neighbours' counts and shares take in part of that weight.", "The d shell of La is wide enough to take in part of the neighbours' states, so its weight in the filled states and at the Fermi level can be too high.", "The f shell of La is empty in the free atom, so its count is mixed in from other states, and its weight in the filled states and at the Fermi level depends much on the projection."], "values": {"filled_shells": {"La 5d": {"electrons_per_atom": 1.5, "centre_eV": -4.46, "lower_mark_eV": -6.7, "upper_mark_eV": -1.3}, "La 4f": {"electrons_per_atom": 0.3, "centre_eV": -2.82, "lower_mark_eV": -5.8, "upper_mark_eV": -0.6}, "Ni 3d": {"electrons_per_atom": 8.6, "centre_eV": -2.54, "lower_mark_eV": -5.4, "upper_mark_eV": -0.8}, "Nb 4d": {"electrons_per_atom": 3.2, "centre_eV": -4.51, "lower_mark_eV": -6.7, "upper_mark_eV": -1.1}, "N 2p": {"electrons_per_atom": 4.1, "centre_eV": -4.92, "lower_mark_eV": -6.7, "upper_mark_eV": -2.0}}, "states_at_the_fermi_level_per_eV_per_atom": 0.11, "mean_states_per_eV_per_atom_in_ranges_from_the_fermi_level": {"−1.5 to 0 eV": 0.44, "−0.3 to 0 eV": 0.26, "0 to 0.3 eV": 0.14, "0 to 1.5 eV": 0.51}, "shares_at_the_fermi_level_percent": {"Nb 4d": 51, "N 2p": 23, "Ni 3d": 20, "La 5d": 3, "La 4f": 2, "the rest": 2}, "states_at_the_fermi_level_per_eV_per_atom_of_its_element": {"La 5d": 0.025, "La 4f": 0.014, "Ni 3d": 0.18, "Nb 4d": 0.23, "N 2p": 0.051}}, "structure": {"cell": {"a": 3.239, "b": 10.733, "c": 10.805}, "sites": [["La", "4c", 0, 0.1039, 0.25], ["Ni", "4c", 0, 0.8357, 0.25], ["Nb", "8f", 0, 0.3687, 0.0563], ["N", "4a", 0, 0, 0], ["N", "4c", 0, 0.4386, 0.25], ["N", "8f", 0, 0.2703, 0.6068]], "relaxed_in": "r²SCAN", "starting_structure": "a calculated one from the Alexandria database"}, "ground_state": {"method": "r²SCAN", "program": "our DFT code", "energy_above_hull_meV_per_atom": 65, "magnetic_order": "none"}, "notes_on_the_results": {"notes": ["Within 1.5 eV of the Fermi level the density of states, per eV and atom and averaged over about 0.1 eV, is highest (1.01) at +1.20 eV. Within 1.5 eV of the Fermi level it is lowest (0.10) at +0.05 eV."]}, "run_times": {"this_property": ["Our DFT code, r²SCAN single point with density of states (16 atoms, 484 k-points, 2,646-point k-mesh for the density of states): 39 s on 16 vCPUs (AMD EPYC)."]}}